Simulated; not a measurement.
{"formula": "Cr4OF11", "space_group": "P1", "property": "orbital make-up of the electronic states", "method": {"name": "r²SCAN+U (U = 1 eV on Cr), with Löwdin's projections of the states", "program": "our DFT code", "known_error": "In our tests on eleven compounds of Cr to Ni, VASP's U, which acts on other orbitals than our DFT code's, gave the d states 1 to 9 points more of the valence edge, in one made the lowest empty state another band's, and moved the d states' centre up by up to 0.4 eV and the anion's p down by up to 0.6 in the five where those were compared, while another choice of orbitals often changes a share by 10 to 60% of itself."}, "notes": ["Our DFT code projects the states on free atoms' orbitals, made orthogonal by Löwdin's method, and our own script averages over energy, so counts and shares are approximate.", "A shell's centre is the mean energy of the middle 80% of its filled states, over all its element's atoms, and its marks are the means around their 10% and 90% points. Its count includes its share of the bonds, so a formally empty shell has one too.", "What a shell has below the lowest energy that is counted, as in the 2s bands of N, O and F, is left out, so its count can be short.", "Energies are from the valence-band top, and states are counted down to −12 eV. A shell may have gaps between its marks, so its centre is a mean and needn't be a level. Weight in a distant band can pull a mark far out, and the centre too.", "The U lowers the filled states of the shell that it acts on and raises the empty ones, so these figures depend on its size.", "The shares of the highest filled and the lowest empty state are means over any states that are degenerate with them. Those within 0.3 eV can differ, since a flatter band nearby can outweigh that state.", "The rest of the states lies in shells that aren't named, such as most elements' outer s, or in no orbital, as between the atoms. Most metals' empty p shells aren't projected on, so their neighbours' counts and shares take in part of that weight.", "The remaining notes are on the crystal's structure and ground state.", "In our tests on five chlorides and bromides, the gap in r²SCAN with a U was up to 1.5 eV too narrow. We have tested no fluoride, whose gap may be several eV too narrow.", "r²SCAN+U can choose the wrong magnetic order, or give one to a crystal that really has none."], "caution": "The crystal's structure or ground state is in some doubt; see the notes after the results.", "values": {"filled_shells": {"Cr 3d": {"electrons_per_atom": 3.8, "centre_eV": -2.86, "lower_mark_eV": -6.1, "upper_mark_eV": -0.6}, "O 2p": {"electrons_per_atom": 4.6, "centre_eV": -3.3, "lower_mark_eV": -5.4, "upper_mark_eV": -1.3}, "F 2p": {"electrons_per_atom": 5.6, "centre_eV": -4.37, "lower_mark_eV": -6.2, "upper_mark_eV": -2.6}}, "shares_within_0.3_eV_of_the_valence_band_top_percent": {"Cr 3d": 51, "O 2p": 33, "F 2p": 10, "the rest": 6}, "shares_within_0.3_eV_of_the_conduction_band_bottom_percent": {"O 2p": 55, "Cr 3d": 35, "F 2p": 5, "the rest": 5}, "shares_of_the_highest_filled_state_percent": {"Cr 3d": 48, "O 2p": 38, "F 2p": 10, "the rest": 5}, "shares_of_the_lowest_empty_state_percent": {"O 2p": 58, "Cr 3d": 35, "F 2p": 3, "the rest": 4}, "other_spins_edge_below_the_valence_band_top_eV": 2.03, "other_spins_edge_above_the_conduction_band_bottom_eV": 2.23, "top_and_bottom_have_opposite_spins": false}, "structure": {"cell": {"a": 4.883, "b": 5.219, "c": 7.2, "alpha": 84.87, "beta": 90.08, "gamma": 89.17}, "sites": [["Cr", "1a", 0, 0, 0], ["Cr", "1a", 0.0088, 0.9868, 0.5024], ["Cr", "1a", 0.5084, 0.4866, 0.5024], ["Cr", "1a", 0.5254, 0.4747, 0.0004], ["O", "1a", 0.8239, 0.2988, 0.9364], ["F", "1a", 0.1407, 0.9884, 0.752], ["F", "1a", 0.1892, 0.3053, 0.437], ["F", "1a", 0.2029, 0.6772, 0.0607], ["F", "1a", 0.3241, 0.1704, 0.0697], ["F", "1a", 0.329, 0.8067, 0.4337], ["F", "1a", 0.3792, 0.4891, 0.7527], ["F", "1a", 0.6419, 0.4821, 0.2527], ["F", "1a", 0.6882, 0.1665, 0.5719], ["F", "1a", 0.698, 0.7987, 0.9368], ["F", "1a", 0.8278, 0.6684, 0.5668], ["F", "1a", 0.8755, 0.9841, 0.2521]], "relaxed_in": "r²SCAN+U (U = 1 eV on Cr)", "starting_structure": "a calculated one from the Alexandria database"}, "ground_state": {"method": "r²SCAN+U", "program": "our DFT code", "energy_above_hull_meV_per_atom": 30, "magnetic_order": "ferromagnetic", "kind_of_order_is_decided_in_this_method": false}, "notes_on_the_results": {"notes": ["The remaining notes are on the crystal's structure and ground state.", "The magnetic order is undecided, since the runs disagree on how the lowest states rank.", "The electrons with a U may settle in several states, and this is the lowest that a search found in this cell."]}, "run_times": {"this_property": ["Our DFT code, r²SCAN+U single point with density of states (16 atoms, 144 k-points, 1,056-point k-mesh for the density of states, spin-polarised): 4.6 min on 16 vCPUs (Intel Xeon)."]}}